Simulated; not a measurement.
{"formula": "Bi2NiPtO6", "space_group": "R3", "property": "band gap and magnetic moments under pressure", "method": {"name": "r²SCAN+U (U = 2.4 eV on Ni), from cells of slightly less and more volume with the shape and atoms relaxed, at 0 K", "program": "dft", "known_error": "In our tests of r²SCAN on nine mostly stiff crystals without moments, the gap's dE/d ln V was on average 1.0 eV from the measured one and its dE/dP 7 meV per GPa, though a soft crystal's error per GPa can be many times that, and those tests say nothing of a magnet's slopes."}, "notes": ["The slopes leave out spin–orbit coupling, which can change them.", "The remaining notes are on the crystal's structure and ground state.", "In our tests on oxides of divalent Mn or Ni, the gap in r²SCAN with a U was mostly too narrow, by up to 1.8 eV.", "r²SCAN+U can choose the wrong magnetic order, or give one to a crystal that really has none."], "structure": {"cell": {"a": 5.645, "c": 13.647}, "sites": [["Bi", "3a", 0, 0, 0], ["Bi", "3a", 0, 0, 0.4953], ["Ni", "3a", 0, 0, 0.2259], ["Pt", "3a", 0, 0, 0.7185], ["O", "9b", 0.097, 0.3536, 0.791], ["O", "9b", 0.0997, 0.7386, 0.2922]], "relaxed_in": "r²SCAN+U (U = 2.4 eV on Ni)", "starting_structure": "a calculated one from the Alexandria database"}, "values": {"gap_slope_with_pressure_meV_per_GPa": 15.4, "gap_slope_with_log_volume_eV": -1.83, "least_direct_gap_slope_with_log_volume_eV": -1.82, "log_moment_slope_with_log_volume": 0.05, "hydrostatic_bulk_modulus_GPa": 118}, "ground_state": {"method": "r²SCAN+U", "program": "dft", "energy_above_hull_meV_per_atom": 49, "band_gap_eV": 1.57, "band_gap_with_spin_orbit_eV": 1.49, "magnetic_order": "antiferromagnetic"}, "notes_on_the_results": {"notes": ["With 2% less and more volume (steps of 0.02 in ln V), and the shape and atoms relaxed, in the same magnetic order, the pressure changes by +2.50 and −2.24 GPa, which is a bulk modulus of 118 GPa. Each 1% of volume changes a by 0.17% and c by 0.66%.", "The r²SCAN+U gap changes by +37 meV when squeezed and by −36 meV when stretched, so dE/d ln V is −1.83 eV and dE/dP is 15.4 meV per GPa.", "The gap stays direct, so the least direct gap has nearly the same slope.", "The integral of the spin density's size, which is 0.20 μB per atom, changes by −0.10% when squeezed and by +0.09% when stretched, so d ln m/d ln V is 0.05."]}, "run_times": {"this_property": ["r²SCAN+U relaxation in a fixed cell, 9 runs (20 atoms, 168 k-points, spin-polarised): from 77 s (3 steps) to 2.2 min (6 steps) on 16 vCPUs (AMD EPYC), summing to 16 min.", "r²SCAN+U single point with band energies, 3 runs (20 atoms, 168 k-points, bands at 95 k-points, spin-polarised): 55 to 69 s each on 16 vCPUs (AMD EPYC), summing to 3.0 min.", "Together these used 5.0 vCPU-hours."]}}